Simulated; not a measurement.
{"formula": "SrIn2I8", "space_group": "C2/m", "property": "relaxed structure and formation energy", "method": {"name": "r²SCAN+rVV10", "program": "our DFT code", "known_error": "On crystals of molecules or chains in our tests, it missed measured formation enthalpies by 0.07 eV per atom and volumes by 3% on average. Its competing phases and elements may have used any of our builds. Put on one zero, their energies agreed within 0.13 meV per atom in nine of ten, but about one magnetic run in fifty ended in another state."}, "notes": ["The values with spin–orbit coupling rest on a further run, with no atom moved. All the others leave it out. In our tests on six compounds, our DFT code and VASP differed by 0.01 eV per atom on average in the coupling's effect on the formation energy.", "The hull is built from a list of measured and predicted phases of these elements, in the same method. Most of those were relaxed by a learned potential and then loosely by DFT, which in a few left the potential's cell as it was.", "A label such as I1 counts that element's sites, in the structure's order.", "The formation energy is relative to fcc Sr (ferromagnetic in r²SCAN+rVV10, unlike the real metal; the moments lower that metal by about 8 meV per Sr atom), fcc In and solid I₂.", "The gap of a halide in r²SCAN+rVV10 is typically 25 to 35% too narrow, by our tests.", "With spin–orbit coupling a gap in r²SCAN+rVV10 is usually too narrow, so it needn't be nearer the real one than the gap without."], "caution": "Some of these results are doubtful; see the notes after them.", "values": {"formation_energy_eV_per_atom": -0.944, "energy_above_hull_meV_per_atom": 33, "cohesive_energy_eV_per_atom": 2.66, "band_gap_eV": 2.15, "gap_is_direct": true, "least_direct_gap_eV": 2.15, "density_g_per_cm3": 4.46, "volume_Å3_per_atom": 45.08, "magnetic_order": "none", "formation_energy_with_spin_orbit_eV_per_atom": -0.932, "band_gap_with_spin_orbit_eV": 1.89, "least_direct_gap_with_spin_orbit_eV": 1.89, "dimensions_of_bonding": 1, "is_polar": false, "nearest_neighbours_Å": {"In–I": 2.69, "Sr–I": 3.27}, "neighbours": {"Sr": "6 I (4 at 3.27 and 2 at 3.29 Å) [SrI₆ octahedron, angles 83 to 97°]", "In": "4 I (1 at 2.69, 1 at 2.75 and 2 at 2.77 Å) [InI₄ tetrahedron, angles 103 to 113°]", "I1": "1 In at 2.75 Å and 1 Sr at 3.29 Å", "I2": "1 In at 2.69 Å", "I3": "1 In at 2.77 Å and 1 Sr at 3.27 Å"}, "lowest_mixture_of_other_formulas": [{"formula": "InI3", "space_group": "C2/m", "share_of_atoms": 0.727, "formation_energy_eV_per_atom": -0.614, "structure_is_by_analogy": true}, {"formula": "SrI2", "space_group": "Pnma", "share_of_atoms": 0.273, "formation_energy_eV_per_atom": -1.944, "structure_is_from": "the Materials Project"}], "energy_above_that_mixture_meV_per_atom": 33}, "structure": {"cell": {"a": 15.596, "b": 8.728, "c": 7.303, "beta": 93.88}, "sites": [["Sr", "2a", 0, 0, 0], ["In", "4i", 0.1813, 0, 0.6187], ["I", "4i", 0.1852, 0, 0.2429], ["I", "4i", 0.3444, 0, 0.7637], ["I", "8j", 0.0876, 0.2479, 0.7328]], "relaxed_in": "r²SCAN+rVV10", "before_relaxation": {"source": "a calculated one from the Open Quantum Materials Database", "space_group": "C2/m", "cell": {"a": 14.468, "b": 11.436, "c": 7.488, "beta": 99.1}, "sites": [["Sr", "2a", 0, 0, 0], ["In", "4i", 0.2041, 0, 0.661], ["I", "4i", 0.2015, 0, 0.2888], ["I", "4i", 0.3856, 0, 0.8205], ["I", "8j", 0.1045, 0.1909, 0.7645]]}}, "notes_on_the_results": {"notes": ["DFT reaches this structure both by itself and after a learned potential has taken the relaxation's first steps. No distortion of lower symmetry was looked for, except any that an order of spins or orbitals brings, so the crystal may be unstable against one.", "The crystal's relaxation moved far from the starting structure.", "Through its 6 I, Sr shares edges with 2 In, and corners with 2 In. Through its 4 I, In shares an edge with 1 Sr, and a corner with 1 Sr.", "The strongest bonds, judged by their lengths, form chains, and the shortest contact between those is I–I at 4.16 Å.", "No moments survive from a start with parallel spins.", "The band gap is direct, at Γ. The valence bands are as high at a point near k = (0.34, 0, 0.08), to within 0.01 eV. Here k is in the reciprocal axes of the conventional cell."]}, "run_times": {"relaxation_and_ground_state": ["The learned potential PET-MAD, first guess at the structure, which DFT may not use (11 atoms): 16 s on 4 vCPUs (AMD EPYC).", "Our DFT code, r²SCAN+rVV10 single point, 3 runs (11 atoms, 18 k-points): from 20 s to 33 s (spin-polarised) on 4 vCPUs (Intel Xeon), summing to 83 s.", "Our DFT code, r²SCAN+rVV10 relaxation, 5 runs (11 atoms): from 5 s (24 k-points, 2 steps) to 20 s (90 k-points, 2 steps) on 16 vCPUs, summing to 54 s.", "Our DFT code, r²SCAN+rVV10 single point with band energies, 2 runs (11 atoms, 24 k-points): 12 s (bands at 30 k-points) and 23 s (bands at 65 k-points) on 16 vCPUs (Intel Xeon).", "Our DFT code, r²SCAN+rVV10 single point with band energies (11 atoms, 24 k-points, bands at 15 k-points): 29 s on 4 vCPUs (Intel Xeon).", "Our DFT code, r²SCAN+rVV10+SOC single point with band energies, 2 runs (11 atoms, 18 k-points): 12 s (bands at 11 k-points) and 17 s (with a search for the band edges over many further k-points) on 16 vCPUs (AMD EPYC).", "Together these used 40 vCPU-minutes."]}}